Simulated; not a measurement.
{"formula": "Cs6K3AlSb4", "space_group": "P6_3/mmc", "property": "Bader charges", "method": {"name": "r²SCAN+rVV10, with Bader's analysis of the density", "program": "our DFT code", "known_error": "In our tests on over 100 crystals, our DFT code's and VASP's mean charges of an element differed by 0.01 e in the median, and by about 0.3 e at most, in perchlorates, where our DFT code's match a calculation with all the electrons."}, "notes": ["Sites are numbered by element in the order of the structure's list, and are given only where an element's atoms differ by 0.05 e or more.", "A Bader charge is not an oxidation state: in a salt it's usually smaller, and in an alloy it also counts how the atoms share the space.", "Our own script averages the atoms' charges, and gives any maximum of the density on a bond between two like atoms of a non-metal or metalloid to those atoms.", "The values leave out spin–orbit coupling.", "The remaining notes are on the crystal's structure and ground state.", "Without spin–orbit coupling, a narrow gap in r²SCAN+rVV10 of a compound of Sb, Te, Hg or Tl can be too wide as well as too narrow."], "values": {"mean_charges_e": {"Cs": 0.66, "K": 0.72, "Al": 1.38, "Sb": -1.88}, "charges_of_unlike_sites_e": {"Sb1": -1.95, "Sb2": -1.85}, "mean_basin_volumes_Å3": {"Cs": 41.7, "K": 24.1, "Al": 15.9, "Sb": 63.5}}, "structure": {"cell": {"a": 10.948, "c": 11.463}, "sites": [["Cs", "12k", 0.2094, 0.4188, 0.5426], ["K", "6h", 0.1193, 0.2386, 0.25], ["Al", "2c", "1/3", "2/3", 0.25], ["Sb", "2a", 0, 0, 0], ["Sb", "6h", 0.4731, 0.9462, 0.25]], "relaxed_in": "r²SCAN+rVV10", "starting_structure": "a measured one from the Crystallography Open Database"}, "ground_state": {"method": "r²SCAN+rVV10", "program": "our DFT code", "energy_above_hull_meV_per_atom": 0, "magnetic_order": "none"}, "run_times": {"this_property": ["Our DFT code, r²SCAN+rVV10 single point with Bader charges (28 atoms, 4×4×4 k-mesh): 31 s on 16 vCPUs (AMD EPYC)."]}}